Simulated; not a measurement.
{"formula": "ScPuSe2", "space_group": "R-3m", "property": "orbital make-up of the electronic states", "method": {"name": "r²SCAN, with Löwdin's projections of the states", "program": "our DFT code", "known_error": "In our tests on 61 crystals, our DFT code and VASP agreed within 0.05 eV on a centre and 1 point on a share nine times in ten, but another choice of orbitals often changes a share by 10 to 60% of itself, and typically moves a centre by 0.1 eV, or by 0.3 for an early metal's d and 0.7 for a metal's p."}, "notes": ["Our DFT code projects the states on free atoms' orbitals, made orthogonal by Löwdin's method, and our own script averages over energy, so counts and shares are approximate.", "A shell's centre is the mean energy of the middle 80% of its filled states, over all its element's atoms, and its marks are the means around their 10% and 90% points. Its count includes its share of the bonds, so a formally empty shell has one too.", "Energies are from the Fermi level, and states are counted down to −12 eV, or −17 for Sc 3d, Pu 6d and Se 4p. A shell may have gaps between its marks, so its centre is a mean and needn't be a level. Weight in a distant band can pull a mark far out, and the centre too.", "In reality the 5f states of Pu are much changed by spin–orbit coupling and by correlation, which are left out, so their figures are only a rough guide.", "Densities of states are of both spins, and are converged to about 5%, except beside narrow peaks and in dips. Those at the Fermi level are averaged over about 0.1 eV, so beside a steep edge they take in its tail.", "The rest of the states lies in shells that aren't named, such as most elements' outer s, or in no orbital, as between the atoms. Most metals' empty p shells aren't projected on, so their neighbours' counts and shares take in part of that weight.", "The d shells of Sc and Pu are wide enough to take in part of the neighbours' states, so their weight in the filled states and at the Fermi level can be too high.", "These states are calculated without spin–orbit coupling, which would split Se 4p.", "The remaining notes are on the crystal's structure and ground state.", "A partly filled 5f shell has several states in r²SCAN, and a calculation can end in one that is up to 0.1 eV per atom above the lowest, with another gap and another ranking of the magnetic orders. In our tests, r²SCAN's volumes for metals with moments on plutonium ran from 6% too small to 10% too large.", "The ground state's moments on plutonium are the spins alone, without the orbital moments that spin–orbit coupling brings. The real moments on plutonium, and their order, may be quite different, and in many such metals they vanish.", "DFT can miss strong correlation in the 5f bands of plutonium, so the real states at the Fermi level may be quite different.", "r²SCAN can give a metal moments that are too large, or that the real one lacks, and can choose the wrong order."], "values": {"filled_shells": {"Sc 3d": {"electrons_per_atom": 1.9, "centre_eV": -3.3, "lower_mark_eV": null, "upper_mark_eV": -0.3}, "Pu 6d": {"electrons_per_atom": 2.2, "centre_eV": null, "lower_mark_eV": null, "upper_mark_eV": -0.6}, "Pu 5f": {"electrons_per_atom": 5.6, "centre_eV": -1.01, "lower_mark_eV": -2.0, "upper_mark_eV": -0.4}, "Se 4p": {"electrons_per_atom": 4.5, "centre_eV": -4.8, "lower_mark_eV": -6.2, "upper_mark_eV": -3.8}}, "states_at_the_fermi_level_per_eV_per_atom": 0.93, "mean_states_per_eV_per_atom_in_ranges_from_the_fermi_level": {"−1.5 to 0 eV": 1.03, "−0.3 to 0 eV": 0.54, "0 to 0.3 eV": 1.17, "0 to 1.5 eV": 1.07}, "shares_at_the_fermi_level_percent": {"Pu 5f": 64, "Sc 3d": 23, "Pu 6d": 6, "Se 4p": 4, "the rest": 2}, "states_at_the_fermi_level_per_eV_per_atom_of_its_element": {"Sc 3d": 0.85, "Pu 6d": 0.24, "Pu 5f": 2.39, "Se 4p": 0.076}}, "structure": {"cell": {"a": 3.929, "c": 20.519}, "sites": [["Sc", "3a", 0, 0, 0], ["Pu", "3b", 0, 0, 0.5], ["Se", "6c", 0, 0, 0.2586]], "relaxed_in": "r²SCAN", "starting_structure": "a calculated one from the Alexandria database"}, "ground_state": {"method": "r²SCAN", "program": "our DFT code", "energy_above_hull_meV_per_atom": 2, "magnetic_order": "ferromagnetic"}, "notes_on_the_results": {"notes": ["Part of Pu 6d lies far down, among the s bands, which pull its lower mark down to −14.1 eV, and can pull its centre too, which comes out at −4.76 eV, so neither is given as a value.", "Part of Sc 3d lies far down, among the s bands, which pull its lower mark down to −8.4 eV, so that isn't given as a value.", "Within 1.5 eV of the Fermi level the density of states, per eV and atom and averaged over about 0.1 eV, is highest (2.14) at +1.45 eV. Within 1.5 eV of the Fermi level it is lowest (0.36) at −0.25 eV."]}, "run_times": {"this_property": ["Our DFT code, r²SCAN single point with density of states (4 atoms, 11×11×11 k-mesh, 20×20×20 k-mesh for the density of states, spin-polarised): 63 s on 16 vCPUs (Intel Xeon)."]}}